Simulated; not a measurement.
{"formula": "CrRu3P2", "space_group": "Pmc2_1", "property": "magnetic ground state among collinear orders", "method": {"name": "r²SCAN", "program": "dft", "known_error": "On metals of V to Ni other than oxides and halides in our tests, it told rightly whether a magnet has a net moment or is an antiferromagnet in 82 of 96, made strong magnets' net moments 14% too large on average, and gave moments to 13 of 22 that have no magnetic order. Its competing phases and elements may have used one too. Put on one zero, their energies agreed within 0.13 meV per atom in nine of ten, but about one magnetic run in fifty ended in another state."}, "notes": ["The moments are spins alone, and a site's is that within a sphere whose radius is about 0.4 of its atom's shortest bond.", "A label such as Ru2 counts that element's sites, in the structure's order.", "r²SCAN puts the magnetic metals Cr, Fe and Co too low in energy beside many of their compounds, so one that has been made can seem unstable, most of all where that element is among its competing phases.", "Plain r²SCAN's moments in the antiferromagnetic metals that we tested were about right where the measured ones are large, but 1 to 2 μB too high where those are about 2 μB or less. Plain r²SCAN also gives moments, small or large, to many metals that have no magnetic order."], "caution": "Some of these results are doubtful; see the notes after them.", "values": {"magnetic_order": "antiferromagnetic", "kind_of_order_is_decided_in_this_method": true, "net_moment_μB_per_formula_unit": 0.0, "site_moments_μB": {"Cr": [2.93, -2.93], "Ru2": [0.08, -0.08], "Ru3": [0.31, -0.31]}, "list_of_orders": [{"order": "the ground state's order (spins opposed in all of the Cr–Cr pairs at 3.32 Å, none at 3.77 Å, all at 6.39 Å and none at 6.81 Å)", "energy_meV_per_magnetic_atom": -72}, {"order": "spins opposed in none of the Cr–Cr pairs at 3.32 Å, none at 3.77 Å, all at 6.39 Å and all at 6.81 Å", "energy_meV_per_magnetic_atom": -38}, {"order": "spins opposed in half of the Cr–Cr pairs at 3.32 Å, none at 3.77 Å, half at 6.39 Å and all at 6.81 Å", "energy_meV_per_magnetic_atom": -37}, {"order": "spins opposed in half of the Cr–Cr pairs at 3.32 Å, none at 3.77 Å, half at 6.39 Å and none at 6.81 Å", "energy_meV_per_magnetic_atom": -31}, {"order": "parallel spins", "energy_meV_per_magnetic_atom": 0}]}, "structure": {"cell": {"a": 3.787, "b": 6.828, "c": 6.117}, "sites": [["Cr", "2a", 0, 0.0828, 0], ["Ru", "2a", 0, 0.3178, 0.3862], ["Ru", "2b", 0.5, 0.1855, 0.6808], ["Ru", "2b", 0.5, 0.4066, 0.0608], ["P", "2a", 0, 0.373, 0.7596], ["P", "2b", 0.5, 0.1338, 0.2955]], "relaxed_in": "r²SCAN", "starting_structure": "a calculated one from the Alexandria database"}, "ground_state": {"method": "r²SCAN", "program": "dft", "energy_above_hull_meV_per_atom": 23}, "notes_on_the_results": {"notes": ["By their coarse meshes of k-points, the list's energies can be several meV off.", "Spins are opposed in all of the Cr–Cr pairs at 3.26 Å and in none at 3.79 Å. The spins form alternating (001) layers, 3.1 Å apart.", "This is the lowest state found from 14 collinear starts. The list's distances and energies, per Cr, are from rougher runs with fewer k-points, on the structure relaxed from parallel spins. With the two compared states relaxed and with the full k-points, this state lies 85 meV per Cr below parallel spins. The list leaves out further states, from −27 up."]}}